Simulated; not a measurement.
{"formula": "MoO2Cl2·H2O", "space_group": "Pmn2_1", "property": "refractive index and optical absorption", "method": {"name": "r²SCAN+rVV10 by independent particles, moved to HSE06's gap, without excitons, local fields, phonons or spin–orbit coupling", "program": "dft", "known_error": "In our tests on 54 crystals with direct gaps over 1.2 eV, it missed the refractive index measured below the gap by 3% on average, while Abbe numbers were about a quarter too high, and absorption near the edge was often only half the measured."}, "notes": ["Local fields would lower the index and the absorption most for light polarised perpendicular to its chains.", "The onsets share the error of HSE06's gap. In our tests on 25 oxides of early transition metals to which it gave 2 to 4 eV, HSE06 missed the measured gap, mostly an edge of absorption, by 0.4 eV on average, and was usually too wide.", "The remaining notes are on the crystal's structure and ground state.", "The gap in r²SCAN+rVV10 is typically 20 to 30% too narrow, by our tests."], "structure": {"cell": {"a": 9.088, "b": 3.864, "c": 6.831}, "sites": [["Mo", "2a", 0, 0.1929, 0], ["O", "2a", 0, 0.2403, 0.2435], ["O", "2a", 0, 0.2476, 0.6676], ["O", "2a", 0, 0.7458, 0.9695], ["H", "4b", 0.0858, 0.3271, 0.5963], ["Cl", "4b", 0.2504, 0.2696, 0.9376]], "relaxed_in": "r²SCAN+rVV10", "starting_structure": "a calculated one from the Materials Project"}, "values": {"refractive_index_at_long_wavelengths": 2.03, "electronic_permittivity": 4.11, "refractive_index_at_589_nm": 2.12, "refractive_index_at_589_nm_by_polarisation": {"along a": 2.25, "along b": 2.14, "along c": 1.96}, "birefringence_at_long_wavelengths": 0.212, "birefringence_at_589_nm": 0.29, "abbe_number": 13, "onset_of_direct_absorption_at_1_per_μm_eV": 3.5, "onset_above_band_gap_eV": 0.02, "onset_of_direct_absorption_at_10_per_μm_eV": 3.56, "direct_absorption_at_589_nm_per_μm": 0, "efficiency_of_an_ideal_solar_cell_0.5_μm_thick_by_direct_absorption_percent": 1.2}, "ground_state": {"method": "r²SCAN+rVV10", "program": "dft", "energy_above_hull_meV_per_atom": 0, "magnetic_order": "none"}, "notes_on_the_results": {"notes": ["Every transition is moved up by 0.84 eV, which makes the least direct gap 3.50 eV, as in HSE06. That is also its band gap, to within 0.02 eV.", "The transition across r²SCAN+rVV10's least direct gap, at Γ, is weak: its Kane energy 2|p|²/m is 0.20 eV, as a mean over polarisations (0.61 along a, 0.00 along b and 0.00 along c). The first transition at that point whose mean Kane energy is 1 eV or more lies 0.09 eV higher. But absorption is strong just above that gap, so the transition across the least direct gap doesn't describe the edge.", "Some polarisation reaches 1 per μm at 3.50 eV, and at 3.93 eV all of them do, a spread of 0.43 eV. By axis, it is first reached at 3.50 eV along a, 3.76 eV along b and 3.93 eV along c.", "Up to 10 eV, the mean ε₂, smoothed, has 5 peaks, of which the lowest in energy and the most prominent are 3.8 at 4.1 eV, 4.0 at 5.1 eV, 4.7 at 5.9 eV and 5.0 at 7.8 eV."]}, "run_times": {"this_property": ["HSE06 single point with band energies (16 atoms, 54 k-points, bands at 7 k-points): 28 s on 16 vCPUs (AMD EPYC).", "r²SCAN+rVV10 single point with independent-particle optics, 2 runs (16 atoms, 72 k-points): 36 s (1 k-point for the optics, 37 empty bands) and 2.9 min (61 empty bands) on 4 vCPUs (AMD EPYC).", "Together these used 22 vCPU-minutes."]}}